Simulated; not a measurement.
{"formula": "Zr3Ga2", "space_group": "P4/mbm", "property": "surface energy and work function", "of": {"face": "(1 1 0)", "terminations": ["half a plane of Ga, with Zr at 0.57 Å beneath it as cut", "half a plane of Ga, with Zr2Ga2 at 1.26 Å beneath it as cut"]}, "method": {"name": "r²SCAN on a slab", "program": "dft", "known_error": "In our r²SCAN tests on four faces of Fe and Ni, work functions were 0.25 to 1.0 eV too low, and Fe's mean surface energy matched measurement; other magnets' are untested."}, "notes": ["Those differ slightly, which adds to the error of any difference between the runs, and can by itself fail a check.", "The slab was started in the crystal's magnetic order, and no other was tried at the face.", "The surface stress is rough: in our test on one face of a metal, it went from 0.8 to 1.9 N/m with the mesh and the thickness.", "The moments are sizes, for each element's outermost atoms, however deep those lie. Each is within a sphere whose radius is about 0.4 of its atom's shortest bond, so a change in that bond at the face changes the value by that alone.", "The cut leaves half of one plane on each side, and a face that ends in a whole plane can have very different values.", "The cut breaks 25.9 Zr–Ga (2.80 to 2.91 Å), 13.0 Zr–Zr (3.28 to 3.66 Å) and 1.3 Ga–Ga (2.53 Å) bonds per nm², for the two new faces together.", "The slab's two sides differ, so its energy and stress are their means, and any pair of numbers is in the order of the terminations.", "The slab is bare and stoichiometric. A learned potential (PET-OMat) chose its cut and starting positions, from which r²SCAN relaxed it, with its middle held. A reconstruction may have been missed, and no other thickness was tried.", "The remaining notes are on the crystal's structure and ground state.", "r²SCAN can give a metal moments that are too large, or that the real one lacks, and can choose the wrong order."], "values": {"mean_surface_energy_J_per_m2": 2.04, "work_function_eV": [3.81, 4.27], "mean_tensile_surface_stress_averaged_over_directions_N_per_m": 1.2, "outer_atoms_move_out_from_slab_middle_A": [{"Ga": -0.15}, {"Ga": -0.05}], "moment_within_spheres_of_topmost_atoms_μB": [{"Zr": 0.0}, {"Zr": 0.0}], "their_moment_within_spheres_in_the_crystal_μB": [{"Zr": 0.0}, {"Zr": 0.0}]}, "structure": {"cell": {"a": 7.325, "c": 3.726}, "sites": [["Zr", "2a", 0, 0, 0], ["Zr", "4h", 0.1768, 0.6768, 0.5], ["Ga", "4g", 0.3779, 0.8779, 0]], "relaxed_in": "r²SCAN", "starting_structure": "a measured one from the Crystallography Open Database", "slab": {"atoms": 80, "thickness_A": 10.4, "surface_cell": {"a": 7.45, "b": 20.72, "gamma": 90.0}}}, "ground_state": {"method": "r²SCAN", "program": "dft", "energy_above_hull_meV_per_atom": 0, "magnetic_order": "antiferromagnetic"}, "notes_on_the_results": {"notes": ["Another cut of this face gives 2.05 J/m², as the mean of its two sides.", "Another cut of this face gives 2.08 J/m²."]}, "run_times": {"this_property": ["The learned potential PET-OMat, first guess at the structure, which DFT may not use (20 atoms): 8 s on 4 vCPUs (AMD EPYC).", "The learned potential PET-OMat, screening and relaxations of candidate slabs, 5 runs: from 61 s (at most 96 atoms, 1 face) to 2.0 min (at most 96 atoms, 8 faces) on 16 vCPUs, summing to 7.1 min.", "r²SCAN relaxation in a fixed cell, 4 runs (spin-polarised, cell with vacuum): from 3.3 min (40 atoms, 25 k-points, 6 steps) to 8.8 min (80 atoms, 15 k-points, 5 steps) on 16 vCPUs, summing to 21 min.", "r²SCAN single point, 9 runs (spin-polarised): from 1.9 min (20 atoms, 576 k-points) to 8.8 min (80 atoms, 32 k-points, cell with vacuum) on 16 vCPUs (AMD EPYC), summing to 43 min.", "r²SCAN relaxation in a fixed cell (40 atoms, 20 k-points, spin-polarised, cell with vacuum, 5 steps): 26 min on 16 vCPUs (AMD EPYC).", "r²SCAN relaxation in a fixed cell (80 atoms, 10 k-points, spin-polarised, cell with vacuum, 4 steps): 50 min on 32 vCPUs (AMD EPYC).", "r²SCAN single point (40 atoms, 48 k-points, spin-polarised, cell with vacuum): 22 min on 16 vCPUs (AMD EPYC).", "r²SCAN single point (80 atoms, 24 k-points, spin-polarised, cell with vacuum): 47 min on 32 vCPUs (AMD EPYC).", "Together these used 83 vCPU-hours.", "These runs were for 6 cuts of its faces together."]}}